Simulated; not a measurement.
{"material": "amorphous Fe₇₉B₁₃P₈", "nominal_atomic_percent": {"B": 13.0, "Fe": 79.0, "P": 8.0}, "how_its_cells_were_made": "The learned potential PET-OMat-S 1.0 cooled 4 melts of about 100 atoms (starting temperature 2200 to 2700 K) at 60 to 73 K/ps, with its pressure corrected to DFT's, to 45% of their starting temperature, and then to 300 K in a few ps. VASP, in r²SCAN at one k-point, with collinear spin from a ferromagnetic start, then relaxed each glass's atoms and volume at 0 K. So fast a quench leaves more disorder than a real glass has, and the composition may really crystallise or unmix.", "cell": "Number 3 of 4. One cell's values scatter about the glass's.", "atoms_in_the_cell": {"B": 12, "Fe": 77, "P": 8}, "structure": {"method": "A learned potential's quench, relaxed in r²SCAN by VASP.", "cubic_cell_side_angstrom": 10.232, "positions_angstrom": {"B": [[3.89, 3.88, 0.47], [7.68, 2.95, 6.18], [0.33, 2.67, 4.87], [8.21, 6.72, 2.67], [7.82, 2.48, 2.99], [0.13, 7.42, 0.74], [5.81, 5.13, 3.24], [6.66, 7.91, 4.99], [3.14, 0.8, 3.34], [7.27, 7.41, 10.19], [1.63, 9.42, 5.57], [8.54, 9.99, 4.31]], "Fe": [[2.11, 2.46, 3.87], [4.96, 6.83, 4.13], [1.84, 3.38, 10.18], [9.81, 3.51, 6.66], [5.68, 3.41, 2.07], [7.82, 4.6, 2.53], [3.88, 4.3, 3.91], [4.3, 9.55, 9.49], [6.03, 3.29, 7.6], [8.26, 0.19, 10.03], [0.8, 7.56, 7.34], [0.29, 9.54, 0.46], [7.36, 6.1, 4.39], [8.57, 8.25, 1.42], [5.11, 7.02, 10.0], [8.81, 3.96, 4.52], [3.24, 8.0, 5.71], [8.25, 2.89, 0.99], [9.73, 5.99, 5.61], [4.43, 8.01, 2.01], [4.74, 1.92, 3.84], [3.61, 3.69, 8.43], [10.17, 1.75, 0.12], [9.09, 3.79, 9.04], [0.66, 5.79, 9.92], [2.02, 4.58, 1.98], [9.78, 9.45, 6.14], [3.83, 1.42, 7.69], [8.89, 0.41, 2.26], [2.14, 3.41, 6.12], [4.44, 0.19, 1.84], [7.17, 9.65, 5.85], [1.13, 2.31, 8.22], [4.82, 9.46, 6.94], [6.32, 3.68, 4.68], [10.07, 2.66, 2.8], [3.11, 5.62, 9.82], [6.49, 8.37, 8.51], [8.88, 8.06, 4.14], [8.7, 1.64, 4.93], [5.93, 4.38, 10.1], [0.92, 1.22, 6.22], [7.28, 6.0, 8.73], [8.61, 5.89, 0.58], [6.76, 0.81, 3.64], [8.55, 1.64, 7.54], [6.0, 1.41, 6.0], [7.64, 4.98, 6.56], [4.26, 5.49, 1.78], [2.71, 9.04, 3.54], [6.49, 1.29, 1.27], [1.47, 0.85, 1.97], [4.06, 5.27, 6.19], [6.79, 8.66, 3.08], [2.17, 7.05, 1.34], [8.19, 7.47, 6.65], [3.7, 7.47, 8.02], [3.4, 2.42, 1.84], [9.22, 7.9, 9.18], [6.24, 0.58, 8.45], [0.58, 8.53, 2.54], [1.88, 8.19, 9.44], [2.62, 6.44, 3.62], [2.39, 0.85, 9.84], [6.42, 6.54, 1.71], [5.76, 6.99, 6.54], [4.97, 9.49, 4.43], [1.43, 4.91, 7.87], [4.68, 2.05, 9.95], [0.18, 10.2, 8.45], [2.35, 9.67, 7.56], [6.38, 9.14, 0.67], [1.01, 4.62, 4.35], [3.18, 0.63, 5.43], [0.86, 7.72, 4.73], [10.15, 6.02, 2.61], [0.48, 0.26, 4.08]], "P": [[8.25, 9.59, 7.84], [2.6, 9.26, 1.12], [5.1, 5.52, 8.24], [10.11, 4.11, 1.04], [9.45, 5.83, 7.94], [1.96, 6.04, 5.91], [4.32, 2.95, 5.89], [7.11, 2.39, 9.43]]}}, "density": {"method": "The volume that VASP's r²SCAN gave after the learned potential's quench.", "known_error": "Against 31 measured amorphous metals it was 3% high on average, and its root-mean-square error in a change was 9%.", "g_per_cm3": 7.25}}